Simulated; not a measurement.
{"formula": "CaScS2F", "space_group": "P4/nmm", "property": "band gap", "method": {"name": "HSE06, without phonons or spin–orbit coupling, but for the values that name the coupling", "program": "dft", "known_error": "In our tests on 150 semiconductors to which it gave 1 to 4 eV, HSE06 missed the measured gap by 0.3 eV on average, and was up to about 1 eV too narrow in ionic ones."}, "notes": ["HSE06's band edges were sought on its k-mesh, at points where the ground state's bands lie at or near their edges, and where its own levels pointed to a narrower gap. So a place that symmetry doesn't fix is usually taken from those bands, and is only rough.", "Coordinates of k are in the reciprocal axes of the conventional cell."], "values": {"band_gap_eV": 1.02, "gap_type": "indirect", "valence_top_at": "near k = (0.43, 0, 0)", "conduction_bottom_at": "Γ", "least_direct_gap_eV": 1.09, "least_direct_gap_at": "Γ", "band_gap_with_spin_orbit_eV": 1.02}, "structure": {"origin_choice": 2, "cell": {"a": 3.747, "c": 13.193}, "sites": [["Ca", "2c", 0.25, 0.25, 0.1031], ["Sc", "2c", 0.25, 0.25, 0.6191], ["S", "2c", 0.25, 0.25, 0.4098], ["S", "2c", 0.25, 0.25, 0.7957], ["F", "2a", 0.75, 0.25, 0]], "relaxed_in": "r²SCAN", "starting_structure": "a calculated one from the Alexandria database"}, "ground_state": {"method": "r²SCAN", "program": "dft", "energy_above_hull_meV_per_atom": 70, "band_gap_eV": 0.49, "magnetic_order": "none"}, "notes_on_the_results": {"notes": ["Spin–orbit coupling doesn't change the gap in r²SCAN on this structure, and so is taken not to change HSE06's."]}, "run_times": {"this_property": ["HSE06 single point with band energies (10 atoms, 98 k-points, bands at 2 k-points): 15 s on 16 vCPUs (AMD EPYC).", "r²SCAN+SOC single point with band energies (10 atoms, 72 k-points, with a search for the band edges over many further k-points): 7 s on 16 vCPUs (AMD EPYC).", "Together these used 5.9 vCPU-minutes.", "Of these, the runs added for a study of the band edges with spin–orbit coupling (methods run: r²SCAN+SOC) used 1.9 vCPU-minutes.", "A calculation may also rest on runs that weren't added for it."]}}